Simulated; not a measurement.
{"formula": "Ca2SI2", "space_group": "R-3m", "property": "relaxed structure and formation energy", "method": {"name": "r²SCAN+rVV10", "program": "our DFT code", "known_error": "On layered crystals in our tests, it missed measured formation enthalpies by 0.08 eV per atom and volumes by 1.9% on average. Its competing phases and elements may have used any of our builds. Put on one zero, their energies agreed within 0.13 meV per atom in nine of ten, but about one magnetic run in fifty ended in another state."}, "notes": ["The values with spin–orbit coupling rest on a further run, with no atom moved. All the others leave it out. In our tests on six compounds, our DFT code and VASP differed by 0.01 eV per atom on average in the coupling's effect on the formation energy.", "The hull is built from a list of measured and predicted phases of these elements, in the same method. Most of those were relaxed by a learned potential and then loosely by DFT, which in a few left the potential's cell as it was.", "The formation energy is relative to fcc Ca, orthorhombic S₈ and solid I₂.", "Our list of phases has no other structure of this formula, so none was compared.", "The gap in r²SCAN+rVV10 is typically 20 to 30% too narrow, by our tests.", "With spin–orbit coupling a gap in r²SCAN+rVV10 is usually too narrow, so it needn't be nearer the real one than the gap without."], "values": {"formation_energy_eV_per_atom": -2.066, "energy_above_hull_meV_per_atom": 37, "cohesive_energy_eV_per_atom": 4.15, "band_gap_eV": 3.07, "gap_is_direct": false, "least_direct_gap_eV": 3.7, "density_g_per_cm3": 3.78, "volume_Å3_per_atom": 32.14, "magnetic_order": "none", "formation_energy_with_spin_orbit_eV_per_atom": -2.055, "band_gap_with_spin_orbit_eV": 2.76, "least_direct_gap_with_spin_orbit_eV": 3.48, "dimensions_of_bonding": 2, "is_polar": false, "nearest_neighbours_Å": {"Ca–S": 2.91, "Ca–I": 3.08}, "neighbours": {"Ca": "3 S at 2.91 Å and 3 I at 3.08 Å [CaS₃I₃ octahedron, angles 87 to 93°]", "S": "6 Ca at 2.91 Å", "I": "3 Ca at 3.08 Å"}, "shortest_distances_of_other_pairs_Å": {"Ca–Ca": 3.99}, "lowest_mixture_of_other_formulas": [{"formula": "CaI2", "space_group": "P-3m1", "share_of_atoms": 0.6, "formation_energy_eV_per_atom": -1.849, "structure_is_from": "the Materials Project"}, {"formula": "CaS", "space_group": "Fm-3m", "share_of_atoms": 0.4, "formation_energy_eV_per_atom": -2.485, "structure_is_from": "the Materials Project"}], "energy_above_that_mixture_meV_per_atom": 37}, "structure": {"cell": {"a": 4.224, "c": 31.203}, "sites": [["Ca", "6c", 0, 0, 0.3839], ["S", "3a", 0, 0, 0], ["I", "6c", 0, 0, 0.2224]], "relaxed_in": "r²SCAN+rVV10", "before_relaxation": {"source": "a calculated one from the Alexandria database", "space_group": "R-3m", "cell": {"a": 4.269, "c": 33.625}, "sites": [["Ca", "6c", 0, 0, 0.3806], ["S", "3a", 0, 0, 0], ["I", "6c", 0, 0, 0.2298]]}}, "notes_on_the_results": {"notes": ["DFT reaches this structure both by itself and after a learned potential has taken the relaxation's first steps. No distortion of lower symmetry was looked for, except any that an order of spins or orbitals brings, so the crystal may be unstable against one.", "Through its 3 S and 3 I, Ca shares edges with 9 Ca, and corners with 3 Ca (Ca–S–Ca 180°).", "The strongest bonds, judged by their lengths, form layers, and the shortest contact between those is I–I at 4.25 Å.", "No moments survive from a start with parallel spins.", "The band gap is indirect, from Γ to the zone-boundary point k = (0.5, 0, 0.5). The least direct gap lies at the zone-boundary point k = (0.5, 0, 0.5). Here k is in the reciprocal axes of the conventional cell."]}, "run_times": {"relaxation_and_ground_state": ["The learned potential PET-MAD, first guess at the structure, which DFT may not use (5 atoms): 7 s on 4 vCPUs (AMD EPYC).", "Our DFT code, r²SCAN+rVV10 single point, 3 runs (5 atoms): from 4 s (49 k-points) to 8 s (64 k-points, spin-polarised) on 4 vCPUs (Intel Xeon), summing to 18 s.", "Our DFT code, r²SCAN+rVV10 relaxation, 3 runs (5 atoms): from 7 s (64 k-points, 6 steps) to 8 s (49 k-points, 4 steps) on 4 vCPUs (Intel Xeon), summing to 22 s.", "Our DFT code, r²SCAN+rVV10 relaxation (5 atoms, 338 k-points, 2 steps): 9 s on 16 vCPUs (Intel Xeon).", "Our DFT code, r²SCAN+rVV10 single point with band energies, 3 runs (5 atoms, 64 k-points): from 5 s (bands at 11 k-points) to 9 s (bands at 60 k-points) on 4 vCPUs (Intel Xeon), summing to 20 s.", "Our DFT code, r²SCAN+rVV10+SOC single point with band energies (5 atoms, 49 k-points, bands at 10 k-points): 11 s on 4 vCPUs (Intel Xeon).", "Our DFT code, r²SCAN+rVV10+SOC single point with band energies (5 atoms, 49 k-points, with a search for the band edges over many further k-points): 7 s on 16 vCPUs (Intel Xeon).", "Together these used 9.5 vCPU-minutes."]}}